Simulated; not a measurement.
{"formula": "NdBrCl2", "space_group": "P2_1/m", "property": "refractive index and optical absorption", "method": {"name": "r²SCAN+rVV10 by independent particles, moved to HSE06's gap, without excitons, local fields, phonons or spin–orbit coupling", "program": "our DFT code", "known_error": "We have no test with 4f electrons held in the core, and in our tests on 54 other crystals with direct gaps over 1.2 eV, it missed the refractive index measured below the gap by 3% on average."}, "notes": ["The 4f electrons of Nd are held in the core, so every transition from or to them is missing, and the real crystal can absorb light below these onsets.", "The onsets rest on HSE06's gap, which is too narrow in such halides, and leave out excitons, which lower a real edge and so take back part of that error. In our tests on five, that gap lay from 1.5 eV under the measured edge of absorption to 0.3 above it.", "The remaining notes are on the crystal's structure and ground state.", "Nd is calculated as trivalent, with its 4f electrons held in the core, so their moment and levels are left out. Its PAW file is pslibrary's, regenerated with an added f projector that was set by agreement with VASP.", "The gap in r²SCAN+rVV10 is usually too narrow, but the 4f levels that are left out, above all Pr's and Tb's, can really lie inside a wide gap, and make the real one narrower still."], "caution": "The crystal's structure or ground state is in some doubt; see the notes after the results.", "values": {"refractive_index_at_long_wavelengths": 1.99, "electronic_permittivity": 3.95, "refractive_index_at_589_nm": 2.03, "refractive_index_at_589_nm_by_polarisation": {"at 3° from a": 2.0, "nearly perpendicular to the ab plane": 2.04, "along b": 2.06}, "birefringence_at_long_wavelengths": 0.055, "birefringence_at_589_nm": 0.06, "abbe_number": 30, "onset_of_direct_absorption_at_1_per_μm_eV": 5.24, "onset_above_band_gap_eV": 0.27, "onset_of_direct_absorption_at_10_per_μm_eV": 5.63, "direct_absorption_at_589_nm_per_μm": 0, "efficiency_of_an_ideal_solar_cell_0.5_μm_thick_by_direct_absorption_percent": 0.0}, "structure": {"cell": {"a": 7.305, "b": 4.297, "c": 7.588, "beta": 117.23}, "sites": [["Nd", "2e", 0.1701, 0.25, 0.3356], ["Br", "2e", 0.7798, 0.25, 0.9233], ["Cl", "2e", 0.1043, 0.25, 0.6878], ["Cl", "2e", 0.5963, 0.25, 0.4015]], "relaxed_in": "r²SCAN+rVV10", "starting_structure": "a calculated one from the Open Quantum Materials Database"}, "ground_state": {"method": "r²SCAN+rVV10", "program": "our DFT code", "energy_above_hull_meV_per_atom": 0, "magnetic_order_without_4f_moments": "none"}, "notes_on_the_results": {"notes": ["Every transition is moved up by 0.71 eV, which makes the least direct gap 4.97 eV, as in HSE06. That is also its band gap.", "The transition across r²SCAN+rVV10's least direct gap, at Γ, is forbidden or nearly so: its Kane energy 2|p|²/m is under 0.01 eV. The first transition at that point whose mean Kane energy is 1 eV or more lies 1.58 eV higher.", "Some polarisation reaches 1 per μm at 5.19 eV, and at 5.41 eV all of them do, a spread of 0.21 eV. The first polarisation lies at 42° from c and the last at 8° from a, 83° apart.", "Up to 12 eV, the mean ε₂, smoothed by 0.1 eV, has a peak of 7.8 at 7.4 eV.", "The remaining notes are on the crystal's structure and ground state.", "Learned potentials relaxed some other structures of this formula and put them higher, and DFT didn't calculate them, so one may still be lower."]}, "run_times": {"this_property": ["Our DFT code, HSE06 single point with band energies (8 atoms, 30 k-points, bands at 7 k-points): 41 s on 16 vCPUs (Intel Xeon).", "Our DFT code, r²SCAN+rVV10 single point with independent-particle optics (8 atoms, 96 k-points, 48-point k-mesh for the optics, 81 bands, k·p interpolation between the k-points): 27 s on 4 vCPUs (AMD EPYC).", "Our DFT code, r²SCAN+rVV10 single point with independent-particle optics (8 atoms, 96 k-points, 1 k-point for the optics, 30 empty bands): 20 s on 4 vCPUs (Intel Xeon).", "Together these used 14 vCPU-minutes."]}}